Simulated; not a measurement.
{"formula": "BaZnTe2O7", "space_group": "Ama2", "property": "point defect", "of": {"defect": "Te vacancy", "site": ["Te", "4b", 0.25, 0.4266, 0.2547]}, "method": {"name": "r²SCAN supercell at one k-point, searched from several starting structures in PBEsol, corrected for its size, and set against HSE06's band edges", "program": "VASP 6.6.1, with our DFT code for the band edges and the permittivity, and pydefect 0.10.1 for the correction", "known_error": "Seven anion vacancies' levels were 0.6 eV from measured ones on average; formation energies were 0.5 eV off for Schottky and Frenkel pairs, nearly all in halides, and a like calculation of neutral oxygen vacancies was 0.8 eV off."}, "notes": ["O₂ is taken as no richer than at 1000 K and 1 bar, and all else is at 0 K.", "The remaining notes are on the crystal's structure and ground state.", "The gap of an oxide of Zn, Cd, In or tetravalent Sn in r²SCAN is often half the real one."], "caution": "Some of these results are doubtful; see the notes after them.", "structure": {"cell": {"a": 5.56, "b": 15.405, "c": 7.323}, "sites": [["Ba", "4b", 0.25, 0.2105, 0], ["Zn", "4b", 0.25, 0.1152, 0.4838], ["Te", "4b", 0.25, 0.4223, 0.7385], ["Te", "4b", 0.25, 0.4266, 0.2547], ["O", "4a", 0, 0, 0.1287], ["O", "4b", 0.25, 0.3654, 0.4985], ["O", "4b", 0.25, 0.4841, 0.9669], ["O", "8c", 0.006, 0.1443, 0.6894], ["O", "8c", 0.0061, 0.3442, 0.8092]], "relaxed_in": "r²SCAN", "starting_structure": "a measured one from the Crystallography Open Database"}, "values": {"host_band_gap_eV": 3.57, "stable_charges": [2, 1, 0], "further_charges_may_be_stable": true, "transition_levels": [{"charges": "+2/+1", "above_valence_band_eV": 0.24, "below_conduction_band_eV": 3.33}, {"charges": "+1/0", "above_valence_band_eV": 1.63, "below_conduction_band_eV": 1.94}], "formation_energy_with_fermi_level_at_valence_band_top_eV": {"+2": 2.6, "+1": 2.84, "0": 4.47}, "formation_energy_with_fermi_level_in_mid_gap_eV": 4.47, "growth_for_these_energies": {"favours_the_defect": "most", "chemical_potentials_from_elements_at_0_K_eV": {"Te": -1.41}, "in_equilibrium_with": ["O₂ gas at 1000 K and 1 bar", "solid Zn₃TeO₆ (structure by analogy)", "solid Ba₂ZnTeO₆ from the Materials Project"]}, "opposite_growth": {"chemical_potentials_from_elements_at_0_K_eV": {"Te": -0.44}, "in_equilibrium_with": ["solid Ba₃Te₄O₁₁ from the Materials Project", "solid Zn₃TeO₆ (structure by analogy)", "solid Zn₂Te₃O₈ from the Materials Project"], "adds_to_formation_energy_eV": 0.97}, "unpaired_electrons": {"+2": 0, "+1": 1, "0": 0}, "capture_of_a_carrier": {"charge_before": 1, "captures": "electron", "zero_phonon_line_eV": 1.94, "relaxation_energy_eV": 1.07, "mean_phonon_energy_meV": 78, "huang_rhys_factor": null, "classical_barrier_to_nonradiative_capture_eV": 0.17, "emission_peak_if_radiative_eV": 0.87, "emission_width_at_300_K_eV": 0.72}}, "ground_state": {"method": "r²SCAN", "program": "our DFT code", "energy_above_hull_meV_per_atom": 0, "magnetic_order": "none"}, "notes_on_the_results": {"notes": ["Charges from +2 to −2 were calculated, in a supercell of 88 atoms whose images lie 10.2 Å apart. There, at one mean-value k-point, away from Γ, VASP relaxed 22 defect structures with PBEsol, and then, with r²SCAN, the best at each charge that the defect held. A relaxation stops, often at its first step in the second functional, once it is predicted to gain under 4 meV more in the first or 8 meV in the second, and that gain is counted. One that runs out of steps may have up to 50 meV left. The size correction (after Kumagai and Oba) uses a static permittivity of 9.3 to 19.0 by axis. Of two sites it is on the one that is lowest at a charge of 0, by 2.42 eV in PBEsol. Its other charges were started only there, and on another site its levels may differ.", "Aligned by the mean electrostatic potential, HSE06's valence-band top lies 0.92 eV below r²SCAN's, and its conduction-band bottom 0.29 eV above r²SCAN's, whose gap is 2.36 eV with the supercell's settings. These values leave out spin–orbit coupling, which hardly changes the ground state's gap. Unless it is said below, a deep level stays put while those edges move, so its depth changes by that edge's shift.", "At a charge of 0, one O atom nearby moves 2.1 Å, into the empty site, and then has 2 O at 1.41 to 1.55 Å. At a charge of +1, with one unpaired electron and 89% of the atoms' spin on two O, one O atom nearby moves 2.2 Å, into the empty site, and then has 2 O at 1.31 to 1.48 Å. At a charge of +2, one O atom nearby moves 1.6 Å, and then has 1 O at 1.39 Å, while one other O atom moves 1.3 Å towards the site, and 4 atoms have between them formed 2 O–O bonds of 1.39 Å. At a charge of −2, one O atom nearby moves 2.0 Å, into the empty site, and then has 2 O at 1.43 to 1.52 Å.", "At a charge of +1 the defect can capture an electron from the conduction-band bottom, which frees 1.94 eV. The atoms then move, by 4.1 amu^½ Å in mass-weighted distance, and give 1.07 eV to phonons, so the emission peaks at 0.87 eV. Of that relaxation, 0.32 eV is the correction for the cell's size, mostly for the ions' polarisation beyond it. The motion and its forces are only those within the cell. By the forces that set off that motion, the phonons' mean energy is 78 meV, and so the Huang–Rhys factor is 14. That makes the band 0.68 eV wide at half its height in the cold, and 0.72 eV at 300 K. The two states' parabolas cross 0.17 eV up, which is the classical barrier to capture without light. Any error in HSE06's gap passes into these energies. Stiff modes rule the phonons' mean energy, and far softer ones the atoms' motion, so that Huang–Rhys factor can't be trusted. The electron is taken from its band's edge, though by this method it first traps itself in this crystal, by 0.60 eV, which would lower the zero-phonon line by as much. In our tests in GaN, this method's emission peaks were 0.15 to 0.9 eV too low.", "At a charge of 0 at least one starting structure didn't settle, or rearranged the whole cell, and is left out. That near the valence-band top, and at so high a charge, (+2/+1) may not lie in the gap at all, given the error of the correction for the cell's size.", "At a charge of −2, but for the move of the conduction-band bottom to HSE06's, electrons are bound hardly more deeply than in the perfect crystal, if at all, and may lie on the host. So that charge isn't counted. A separate search, for the crystal's neutral vacancies, which our DFT code relaxed from a learned potential's guesses, found this defect lower, with a formation energy at the valence-band top of 3.86 eV at a charge of 0, though perhaps on another site. So a stable charge or a level may be missing or wrong here. Whether a charge more negative than 0 is stable isn't known, since that turns on an energy that this method can't give.", "These numbers aren't settled, and are only for information. With the Fermi level at the valence-band top, the formation energy came out at 7.55 eV at a charge of −1 and 10.33 eV at −2. Counted from the valence-band top, the runs put the level (0/−2) at 2.93 eV.", "The level (+2/+1) lies inside r²SCAN's own valence band, and would leave the gap if it moved with that edge to HSE06's. By this method, the last hole at a charge of +2 is bound hardly more deeply, if at all, than one that traps itself in the perfect crystal, which gains perhaps 0.29 eV with its self-interaction avoided. So it may belong or pass to the host, and that charge may not be stable. Only the nearest neighbours are listed, so longer bonds may be left out. HSE06 often makes so wide a gap too narrow, by a few tenths of an eV or, in the widest, by over 2 eV, so levels may lie further from one edge or both than is given, and one just inside the true gap may be missed. The edges' error also passes into the formation energies of charged states, and of those with a shallow or localised carrier."]}, "run_times": {"this_property": ["Our DFT code, r²SCAN single point (22 atoms, 36 k-points): 19 s on 4 vCPUs (AMD EPYC).", "Our DFT code, HSE06 single point with band energies (22 atoms, 36 k-points, bands at 2 k-points): 2.7 min on 16 vCPUs (AMD EPYC).", "Our DFT code, r²SCAN single point with band energies (22 atoms, 64 k-points, bands at 4 k-points): 25 s on 4 vCPUs (AMD EPYC).", "Our DFT code, r²SCAN DFPT Γ-point phonons, permittivity and Born charges with their ground state (22 atoms, 48 k-points, further k-points of its own for the field's response): 2.1 min on 16 vCPUs (AMD EPYC).", "pydefect, finite-size charge corrections, 20 runs: 2 to 4 s each on 4 vCPUs (AMD EPYC), summing to 58 s.", "Its runs, timed or not, include those on the perfect crystal, and any on an element, but not those behind its hull of competing phases."]}}